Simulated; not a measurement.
{"formula": "Eu(OH)I", "space_group": "C2/m", "property": "lattice thermal conductivity", "of": {"temperature_K": 300}, "method": {"name": "the phonons' Boltzmann equation with three-phonon, four-phonon and isotope scattering but none by spins, and wave-like tunnelling between branches, on forces from r²SCAN", "program": "The DFT code, phono3py 4.13 and FourPhonon 1.3, with our own scripts for the force constants", "known_error": "In our tests near 300 K, some in PBEsol, crystals that were too anharmonic for this method or had imaginary modes came out at 0.3 to 4 times the measured value."}, "notes": ["The crystal is taken as perfectly ordered, and any mixing of its elements on one kind of site, as in a solid solution, would usually lower the conductivity, and greatly if their masses differ widely.", "The forces are those of the ferromagnetic state that was calculated, at 0 K. Heat that the spins carry is left out, and so is their scattering of phonons. That scattering would lower the lattice's part, above all where the spins are disordered. In our test at 300 K, MnF₂, MnO and MnTe, and NiO and Fe₂O₃ with a U, came out at 0.7 to 1.4 times their measured conductivities, but Cr₂O₃ at 3.4 times.", "Wavevectors q are in the reciprocal axes of the conventional cell.", "The values leave out spin–orbit coupling.", "The remaining notes are on the crystal's structure and ground state.", "r²SCAN can make the volume of a compound of divalent Eu 5% too small.", "r²SCAN puts europium's filled 4f states too high, so the real gap may be much wider than r²SCAN's.", "With spin–orbit coupling a gap in r²SCAN is usually too narrow, so it needn't be nearer the real one than the gap without.", "r²SCAN can choose the wrong magnetic order, or give one to a crystal that really has none."], "caution": "Some of these results are doubtful; see the notes after them.", "values": {"conductivity_W_per_m_K": null}, "structure": {"cell": {"a": 12.005, "b": 4.341, "c": 7.47, "beta": 108.24}, "sites": [["Eu", "4i", 0.2005, 0, 0.2788], ["O", "4i", 0.3407, 0, 0.5995], ["H", "4i", 0.4229, 0, 0.6096], ["I", "4i", 0.1006, 0, 0.8045]], "relaxed_in": "r²SCAN", "starting_structure": "a calculated one, made by putting other elements into a structure from the Materials Project or the Crystallography Open Database and relaxing it with the learned potential PET-OMat"}, "ground_state": {"method": "r²SCAN", "program": "dft", "energy_above_hull_meV_per_atom": 0, "magnetic_order": "ferromagnetic"}, "notes_on_the_results": {"notes": ["The conductivity isn't settled, since the calculation gives its phonons a mean width of 13.9% of their frequencies, which is too wide for the method, whose limit is 8%. That width may be the method's error, since the crystal has stiff bonds, with phonons up to 3745 cm⁻¹, and where such bonds swing, as in a molecular ion, this method can overstate four-phonon scattering. Without four-phonon scattering, whose calculated rates are unsure once they are so high, the mean width would be 1.7%. The fitted force constants give no imaginary phonon.", "The solution itself came to 1.58 W/(m K), as a mean over directions. That and the figures below may be far off, and count as no values. In our tests, crystals that were too anharmonic mostly came out at 0.4 to 0.9 times their measured conductivities, but CuI at 4 times. The force constants were fitted to the forces in 178 randomly displaced supercells, with Born charges found by perturbation theory with PBEsol+U, on the crystal as relaxed in that, with a U of 8.8 eV on Eu.", "By direction, the solution came to 2.13 W/(m K) along a, 1.89 along b and 0.81 along c, and its principal values are 0.72, 1.89 and 2.14. The lowest lies 4° from the normal to a and b.", "The heat capacity is 1.43 MJ/(m³ K). In displacements as large as classical thermal motion's, the cubic forces are 26% of the harmonic ones. The strongest bonds set that figure, which says little of a loosely held atom. Over all the modes, most of which carry little heat, the phonons' widths are on average 13.9% of their frequencies, and would be 1.7% without four-phonon scattering. Four-phonon collisions make 32% of the scattering of those that carry the heat.", "Half of the heat is carried by phonons below 32 cm⁻¹, and nine tenths below 105, in a spectrum that reaches 3745 and whose widest gap runs from 666 to 3741. Half is carried by free paths of over 10 nm, in modes that hold 2.0% of the heat capacity. Half is carried by phonons that are faster than 1.4 km/s, and half by those that live longer than 6.9 ps. These medians follow whichever modes still carry the heat, so more scattering can raise them. Those figures are of the mean over directions. In the worst one, half of the heat is carried by modes that hold 0.83% of the heat capacity, and the carriers' velocities have a median component that way of 0.88 km/s, and their lifetimes a median of 9.1 ps. In the best, those are 0.56%, 1.1 km/s and 12 ps.", "By frequency, in steps of 50 cm⁻¹ from zero, the shares of the heat are 67, 21, 5, 0, 1 and 4%, with 2% above 300. By branch, counted from the lowest at each wavevector, the first 6 carry 22, 21, 21, 8, 5 and 3%, and the other 18 together 20%.", "These are the 8 modes with the largest shares of the heat on this mesh of 1,350 wavevectors, each with its number of equivalent wavevectors, its frequency, speed and lifetime, and their joint share: branch 3 at q = (0, 1/15, 0), ×2, 16 cm⁻¹, 3.1 km/s, 64 ps, 3.4%; branch 3 at q = (0, 1/15, 1/9), ×4, 19 cm⁻¹, 2.6 km/s, 36 ps, 2.4%; branch 3 at q = (1/5, 1/15, 0), ×4, 22 cm⁻¹, 2.7 km/s, 22 ps, 1.6%; branch 3 at q = (1/5, 0, −1/9), ×2, 17 cm⁻¹, 2.6 km/s, 35 ps, 1.4%; branch 3 at q = (1/5, 0, 0), ×2, 17 cm⁻¹, 2.8 km/s, 28 ps, 1.4%; branch 3 at q = (0, 0, 1/9), ×2, 14 cm⁻¹, 2.7 km/s, 34 ps, 1.3%; branch 3 at q = (1/5, 1/15, −1/9), ×4, 22 cm⁻¹, 2.6 km/s, 18 ps, 1.1%; branch 2 at q = (1/5, 1/15, −1/9), ×4, 14 cm⁻¹, 1.6 km/s, 36 ps, 0.9%. The modes nearest Γ also stand for the longer waves that the mesh misses, so their shares, and those of the lowest frequencies, depend on the mesh. The four-phonon rates are sampled at random, so the lifetime and share of a mode that is scattered mostly that way can be far off.", "It would be 49% higher without four-phonon scattering, the same with one isotope of each element, and 1% lower by relaxation times, which treat every collision as resisting the flow. Tunnelling between modes gives 32% of it, or 0.51 W/(m K), which is left out of the shares of the heat above. Our own correction for the longest sound waves, which phono3py's mesh samples poorly, gives 7% of the conductivity. In grains of 100 nm, whose walls scatter every phonon, it is 1.37 W/(m K), or 87% as much. That includes 0.51 W/(m K) of tunnelling, which was calculated again with the walls' scattering added to the modes' widths. Of the heat in those grains, tunnelling aside, half is carried below 38 cm⁻¹ and nine tenths below 113, and the lowest three branches carry 57%. With tunnelling, the conductivity within such a grain is 1.95 W/(m K) along a, 1.58 along b and 0.67 along c. Tunnelling isn't calculated again for the mean values without four-phonon scattering and with one isotope of each element, but is held at 0.51 W/(m K).", "By the fitted force constants, the lowest optical mode at Γ is 40 cm⁻¹, moving the atoms mostly along a, with 69% of its kinetic energy on Eu and 28% on I; and the lowest mode of the waves that double the cell, at q = (0, 0, 1/2), is 15 cm⁻¹, moving the atoms mostly along b, with 56% of its kinetic energy on Eu and 38% on I. Under 40 cm⁻¹ the fit can be off by tens of cm⁻¹, and can hide a weak instability. A mode can be low because its atoms are heavy, so these shares needn't show which atom is held most loosely.", "At 300 K its phonons are strongly damped. Heat then also shifts their frequencies, which is left out, and can change the value by a third or more. The widths and the four-phonon share may be too high, and the conductivity too low, since the crystal has stiff bonds, with phonons up to 3745 cm⁻¹, and where such bonds swing, as in a molecular ion, this method can overstate four-phonon scattering. Hydrogen's zero-point motion is large, and its effect on the force constants is left out. In our test, r²SCAN gave LiH 1.5 times its measured conductivity, and NaH 3 times a pressed pellet's.", "A separate calculation of its harmonic spectrum, by frozen waves, found no imaginary mode at its own wavevectors.", "The remaining notes are on the crystal's structure and ground state.", "Going by its formulas, the lowest mixture of competing phases holds more trivalent Eu than the crystal does. r²SCAN binds that ion too weakly, and so puts the crystal too low against that mixture."]}, "run_times": {"this_property": ["Drawing of randomly displaced supercells: 2 s on 4 vCPUs (Intel Xeon).", "r²SCAN single point, 172 runs (spin-polarised): from 11 s (24 atoms, 12 k-points) to 90 s (40 atoms, 24 k-points) on 16 vCPUs, summing to 80 min.", "r²SCAN single point, 10 runs (24 atoms, spin-polarised): from 23 s to 69 s (both of those: 2×2×2 k-mesh) on 4 vCPUs (Intel Xeon), summing to 10 min.", "PBEsol+U single point, 2 runs (8 atoms, spin-polarised): 19 s (60 k-points) and 48 s (240 k-points) on 4 vCPUs (Intel Xeon).", "PBEsol+U relaxation (8 atoms, 60 k-points, spin-polarised, 7 steps): 22 s on 4 vCPUs (Intel Xeon).", "PBEsol+U single point with band energies (8 atoms, 240 k-points, bands at 86 k-points, spin-polarised): 19 s on 16 vCPUs (Intel Xeon).", "PBEsol+U single point with band energies (8 atoms, 240 k-points, bands at 20 k-points, spin-polarised): 48 s on 4 vCPUs (Intel Xeon).", "PBEsol+U DFPT permittivity and Born charges with their ground state (8 atoms, 60 k-points, further k-points of its own for the field's response, spin-polarised): 34 s on 16 vCPUs (Intel Xeon).", "phono3py and FourPhonon, phonon Boltzmann transport with three-phonon scattering and randomly sampled four-phonon processes, after a fit of force constants to given forces (8 atoms, 1,350 three-phonon q-points): 5.3 min on 16 vCPUs (AMD EPYC).", "Together these used 24 vCPU-hours."]}}